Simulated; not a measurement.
{"formula": "Ba2InGaO5", "space_group": "Imma", "property": "point defect", "of": {"defect": "Ba vacancy"}, "method": {"name": "r²SCAN supercell at one k-point, searched from several starting structures in PBEsol, corrected for its size, and set against HSE06's band edges", "program": "VASP 6.6.1, with our DFT code for the band edges and the permittivity, and pydefect 0.10.1 for the correction", "known_error": "This sort of defect wasn't checked systematically, but donors' levels deeper than 0.1 eV were 0.4 eV from measured ones on average, and anion vacancies' 0.6 eV, and localised holes were up to 0.8 eV too deep; formation energies were 0.5 eV off for Schottky and Frenkel pairs, nearly all in halides, and a like calculation of neutral oxygen vacancies was 0.8 eV off."}, "notes": ["Charges from +2 to −2 were calculated, in a supercell of 90 atoms whose images lie 12.2 Å apart. There, at one mean-value k-point, away from Γ, VASP relaxed 59 defect structures with PBEsol, and then, with r²SCAN, the best at each charge that the defect held. A relaxation stops, often at its first step in the second functional, once it is predicted to gain under 4 meV more in the first or 8 meV in the second, and that gain is counted. One that runs out of steps may have up to 50 meV left. The size correction (after Kumagai and Oba) uses a static permittivity of 14.2 to 20.0 by axis.", "At a charge of 0 or above, the vacancy's holes can bond the anions around it in many ways. So further starting structures brought those anions together, or moved one towards the empty site. The most promising new structures, if any, were also relaxed in r²SCAN, and count where it finds them clearly lower. A still lower one isn't ruled out.", "The remaining notes are on the crystal's structure and ground state.", "The gap of an oxide of Zn, Cd, In or tetravalent Sn in r²SCAN is often half the real one."], "caution": "Some of these results are doubtful; see the notes after them.", "structure": {"cell": {"a": 5.939, "b": 15.535, "c": 6.136}, "sites": [["Ba", "8h", 0, 0.1191, 0.5057], ["In", "4a", 0, 0, 0], ["Ga", "4e", 0, 0.25, 0.0651], ["O", "4c", 0.25, 0.25, 0.25], ["O", "8g", 0.25, 0.0113, 0.25], ["O", "8h", 0, 0.1459, 0.9296]], "relaxed_in": "r²SCAN", "starting_structure": "a calculated one from the Materials Project"}, "values": {"host_band_gap_eV": 2.91, "stable_charges": [0, -1, -2], "further_charges_may_be_stable": true, "transition_levels": [{"charges": "0/-1", "above_valence_band_eV": null, "below_conduction_band_eV": null}, {"charges": "-1/-2", "above_valence_band_eV": 0.61, "below_conduction_band_eV": 2.29, "kind": "hole localised at the defect"}], "formation_energy_with_fermi_level_at_valence_band_top_eV": {"0": null, "-1": 4.04, "-2": 4.65}, "formation_energy_with_fermi_level_in_mid_gap_eV": 1.74, "growth_for_these_energies": {"favours_the_defect": "most", "chemical_potentials_from_elements_at_0_K_eV": {"Ba": -4.91}, "in_equilibrium_with": ["O₂ gas at 1000 K and 1 bar", "solid Ba₃Ga₄O₉ from the Materials Project", "solid In₂O₃ from the Materials Project"]}, "opposite_growth": {"chemical_potentials_from_elements_at_0_K_eV": {"Ba": -2.26}, "in_equilibrium_with": ["solid Ba₄Ga₂O₇ from the Materials Project", "solid BaIn₄ from the Materials Project", "solid Ba₃In₂O₆ from the Materials Project"], "adds_to_formation_energy_eV": 2.65}, "unpaired_electrons": {"-1": 1, "-2": 0}, "capture_of_a_carrier": {"charge_before": -1, "captures": "electron", "zero_phonon_line_eV": 2.29, "relaxation_energy_eV": 0.92, "mean_phonon_energy_meV": 43, "huang_rhys_factor": 21.5, "classical_barrier_to_nonradiative_capture_eV": 0.52, "emission_peak_if_radiative_eV": 1.38, "emission_width_at_300_K_eV": 0.56}}, "ground_state": {"method": "r²SCAN", "program": "our DFT code", "energy_above_hull_meV_per_atom": 0, "magnetic_order": "none"}, "notes_on_the_results": {"notes": ["Aligned by the mean electrostatic potential, HSE06's valence-band top lies 0.60 eV below r²SCAN's, and its conduction-band bottom 0.23 eV above r²SCAN's, whose gap is 2.08 eV with the supercell's settings. Unless it is said below, a deep level stays put while those edges move, so its depth changes by that edge's shift.", "The level (0/−1) isn't given: a further hole may well be held like the one before it, but this method can't show how deeply. At the level (−1/−2) the hole is localised on a single O (one with 3 Ba and 2 In neighbours). Its energy is taken from the orbital that it empties, in the distorted cell with that orbital filled, since r²SCAN would spread it out, and moves with the valence-band top from r²SCAN to HSE06. It isn't known whether the defect can turn positive.", "At a charge of −2, its 9 nearest O (at first 2.63 to 3.02 Å away) move about 0.15 Å outwards. At a charge of −1 the defect has the localised hole. 70% of its orbital is on one O, with 18% in all on two more O nearby. The first O's 2 bonds to In, of 2.12 Å, lengthen by 0.08 Å, and its 3 bonds to Ba, of 2.70 to 2.84 Å, lengthen by between 0.06 and 0.23 Å.", "At a charge of 0 it or the atoms near it can rearrange, but the best such structure that was found misses being stable by 0.32 eV where it comes nearest: one O atom nearby moves 1.5 Å towards the site, and then has 1 O at 1.54 Å.", "At a charge of −1 the defect can capture an electron from the conduction-band bottom, which frees 2.29 eV. The atoms then move, by 2.8 amu^½ Å in mass-weighted distance, and give 0.92 eV to phonons, so the emission peaks at 1.38 eV. Of that relaxation, 0.32 eV is the correction for the cell's size, mostly for the ions' polarisation beyond it. The motion and its forces are only those within the cell. By the forces that set off that motion, the phonons' mean energy is 43 meV, and so the Huang–Rhys factor is 22. That makes the band 0.46 eV wide at half its height in the cold, and 0.56 eV at 300 K. The two states' parabolas cross 0.52 eV up, which is the classical barrier to capture without light. Any error in HSE06's gap passes into these energies. Stiff modes rule the phonons' mean energy, so the Huang–Rhys factor is a lower bound. In our tests in GaN, this method's emission peaks were 0.15 to 0.9 eV too low.", "These further numbers aren't settled. By r²SCAN's own states, at +2, +1, 0 and −2, without the trapped one, (0/−2) lies 0.16 eV above the valence-band top.", "These numbers aren't settled, and are only for information. With the Fermi level at the valence-band top, the formation energy came out at 4.00 eV or less at a charge of 0. A bound isn't a run's energy, but that of the next charge with a weakly bound carrier added.", "With the Fermi level at the valence-band top, the formation energy is 4.46 eV at a charge of +2 and 4.42 eV at +1. By these runs those charges are never stable, and in a larger cell the defect may not keep them.", "O₂ is taken as no richer than at 1000 K and 1 bar, and all else is at 0 K. With the Fermi level less than 0.58 eV below the conduction-band bottom its energy is below zero, so it would form until it had pushed the Fermi level back.", "Only the nearest neighbours are listed, so longer bonds may be left out. HSE06 often makes so wide a gap too narrow, by a few tenths of an eV or, in the widest, by over 2 eV, so levels may lie further from one edge or both than is given, and one just inside the true gap may be missed. The edges' error also passes into the formation energies of charged states, and of those with a shallow or localised carrier.", "The remaining notes are on the crystal's structure and ground state.", "The crystal's relaxation began in space group Ima2 with 18 atoms in the primitive cell, and ended within 0.03 Å of the higher symmetry of space group Imma."]}, "run_times": {"this_property": ["Our DFT code, r²SCAN single point, 2 runs (18 atoms): 20 s (32 k-points) and 43 s (144 k-points) on 4 vCPUs (AMD EPYC).", "Our DFT code, HSE06 single point (18 atoms, 32 k-points): 62 s on 16 vCPUs (AMD EPYC).", "Our DFT code, r²SCAN single point with band energies (18 atoms, 64 k-points, bands at 4 k-points): 27 s on 4 vCPUs (AMD EPYC).", "Our DFT code, r²SCAN DFPT Γ-point phonons, permittivity and Born charges with their ground state (18 atoms, 64 k-points, further k-points of its own for the field's response): 2.1 min on 16 vCPUs (Intel Xeon).", "pydefect, finite-size charge corrections, 51 runs: 2 to 5 s each on 4 vCPUs, summing to 2.4 min.", "Its runs, timed or not, include those on the perfect crystal, and any on an element, but not those behind its hull of competing phases."]}}